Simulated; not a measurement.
{"material": "amorphous HfAl₂O₅", "defect": "C in place of O", "method": "These results are calculated by density functional theory, in the hybrid HSE06 unless a key names another functional. The film is modelled by 6 periodic cells, with no surface, which were chosen from 8 for a low energy and a wide gap. First the learned potential PET-MAD-S 1.6 quenched them from the melt at about 70 K/ps, with springs to keep hot anions from pairing. r²SCAN then aged each by keeping whichever of over 100 local disturbances lowered it, and r²SCAN+rVV10 relaxed it to zero stress. Plain r²SCAN then relaxed its atoms once more. Each site is a random O atom of a cell. The film only relaxes about the defect, and isn't melted or annealed with it, so an impurity that was there during growth may be bonded otherwise. Our plane-wave PAW DFT code relaxed each charge at fixed volume and spin, first in r²SCAN (500 eV) from distorted starts and from the neighbouring charges' structures, and then in HSE06 (450 eV) from the best of those, at the k-point (¼, ¼, ¼), with Γ too for the band edges. Spin–orbit coupling and zero-point motion are left out. Charged cells have Kumagai and Oba's correction, and vertical levels that of Gake et al., both in our own code, with the film's dielectric constants from perturbation theory in r²SCAN, at Γ in one to three of its cells.", "known_error": "In our tests, mostly on vacancies, H and main-group guests in oxides and nitrides, a site's thermodynamic level in HSE06 moved by 0.05 eV in VASP at the same structures (root mean square), by 0.2 in a cell four times as large, and by 0.2 with 60% more starts, which moved a mean of six sites by 0.1. Most hardly moved, and a few by 1 eV or more. Those starts moved HSE06's vertical levels by 0.4 eV, and formation energies in both HSE06 and r²SCAN by 0.2, apart from two sites in Si₃N₄. Where we compared them, HSE06's gaps of such cells lay from about 1.5 eV under measured ones (SiO₂ and AlN) to about 1 over (Nb₂O₅), so whether a level near an edge is in a real film's gap isn't settled.", "check_against_measurements": "In HSE06, eleven vertical levels in amorphous oxides were 0.9 eV from measured absorption, photoemission and detrapping energies (root mean square), which misses our bar of 0.6, though an absorption also has the attraction that these leave out. The error in a change was 1.2 eV, against 2.1 for predicting none. HSE06's thermodynamic levels in two silicate glasses failed against redox potentials in melts: under 80% of pairs were in order, and changes were worse than predicting none. A melt compensates each charge and these cells don't, and the errors follow the defect's charge, by about 1 eV for each unit.", "definitions": "A level is the Fermi level at which two relaxed charges are equal in energy, whatever barrier lies between them. A vertical level keeps the atoms of its first charge, and has no attraction between electron and hole. Each method's edges are its own highest filled and lowest empty levels of the same cell with nothing added. They can be tail states, and they and the film's own traps can lie on the miscoordinated atoms that a fast quench leaves. U is the level at which a charge gains an electron less that at which it loses one. It is given only at sites where every carrier is on or beside the defect, so its mean needn't be the difference of the mean levels. A carrier counts as spread if under about half of it lies in a sphere of 15 atoms' volume. So small a cell can't hold a shallow, hydrogen-like state. A state with no unpaired electron is spin-restricted. Each method has its own state of each charge, which is the lowest that it found, except that one with a spread carrier has to be 0.7 eV lower to count, and one with a carrier trapped elsewhere 0.5 eV. Charges that weren't tried can be lower, as the film itself can trap further carriers. A bond is any contact within 0.45 Å of the covalent radii's sum that no third atom bridges at over 80°. Formation energies have the Fermi level at the method's own valence edge, and exchange atoms with graphite and O₂ molecules. They leave out what the glass itself gained, where undoing the defect shows a gain. An atom's spin or share is that in its Voronoi cell.", "charges_tried": ["+2", "+1", "0", "−1", "−2"], "site": "6 of 6", "place_angstrom": [8.55, 9.76, 3.69], "bonds_of_the_O_that_was_there_in_r2scan": "Al at 1.88, Al at 2.08, Hf at 2.17, Hf at 2.42 Å", "the_host_cells_atoms_by_number_of_bonds_in_r2scan": {"Al": {"4": 12, "5": 16}, "Hf": {"5": 1, "6": 6, "7": 6, "8": 1}, "O": {"2": 1, "3": 59, "4": 10}}, "structure_before_relaxing_made_from_the_r2scan_host": {"lattice_angstrom": [[10.791, 0.1, -0.042], [0.098, 10.955, 0.252], [-0.041, 0.252, 10.757]], "positions_angstrom": {"Al1": [6.26, 1.24, 0.0], "Al2": [2.2, 8.17, 2.0], "Al3": [8.25, 2.68, 8.55], "Al4": [1.73, 4.39, 8.65], "Al5": [5.03, 7.85, 1.93], "Al6": [6.22, 3.87, 6.17], "Al7": [8.32, 8.06, 10.44], "Al8": [5.21, 2.36, 2.54], "Al9": [2.79, 6.66, 9.93], "Al10": [5.79, 10.55, 2.61], "Al11": [7.37, 8.32, 4.0], "Al12": [9.44, 3.88, 0.47], "Al13": [7.8, 1.38, 5.52], "Al14": [8.97, 5.98, 2.09], "Al15": [10.79, 7.15, 8.44], "Al16": [3.87, 10.4, 11.01], "Al17": [1.21, 5.73, 1.28], "Al18": [8.58, 11.52, 2.58], "Al19": [5.78, 8.23, 9.68], "Al20": [8.44, 5.61, 4.8], "Al21": [10.71, 4.69, 6.47], "Al22": [3.26, 4.06, 3.18], "Al23": [4.01, 8.1, 4.74], "Al24": [6.09, 8.08, 6.47], "Al25": [4.8, 5.66, 8.22], "Al26": [1.66, 9.48, 9.8], "Al27": [0.92, 7.46, 5.62], "Al28": [5.47, 5.59, 3.84], "Hf29": [10.23, 8.89, 2.64], "Hf30": [9.37, 9.44, 5.95], "Hf31": [7.17, 10.64, 8.34], "Hf32": [10.33, 0.57, 7.71], "Hf33": [10.05, 2.88, 3.55], "Hf34": [2.32, 0.38, 2.7], "Hf35": [3.43, 1.25, 8.37], "Hf36": [2.83, 5.14, 5.9], "Hf37": [5.97, 4.76, 0.58], "Hf38": [10.67, 1.09, 0.13], "Hf39": [4.91, 0.54, 5.57], "Hf40": [1.71, 1.91, 5.59], "Hf41": [2.41, 3.09, 0.57], "Hf42": [7.77, 5.65, 8.47], "O43": [0.86, 5.72, 5.5], "O44": [2.72, 6.77, 0.94], "O45": [7.21, 1.45, 9.35], "O46": [5.57, 7.2, 4.8], "O47": [9.09, 5.53, 6.43], "O48": [10.81, 8.14, 6.98], "O49": [5.6, 0.9, 3.52], "O50": [2.68, 7.49, 5.71], "O51": [5.9, 4.79, 9.34], "O52": [7.29, 10.73, 6.12], "O53": [8.58, 4.13, 9.64], "O54": [1.34, 9.62, 2.91], "O55": [8.56, 1.6, 7.09], "O56": [5.67, 6.25, 2.12], "O57": [6.11, 2.66, 1.03], "O58": [10.48, 11.08, 5.95], "O59": [9.45, 4.78, 3.56], "O60": [13.15, 9.38, 0.61], "O61": [-0.23, 8.3, 4.61], "O62": [5.24, 0.49, 7.6], "O63": [3.12, 10.33, 9.27], "O64": [6.23, 6.52, 7.42], "O65": [3.43, 2.3, 2.33], "O66": [1.74, 5.21, 10.32], "O67": [4.63, 0.95, 10.21], "O68": [6.18, 8.89, 2.85], "O69": [10.48, 3.11, 5.49], "O70": [4.88, 9.38, 5.66], "O71": [2.99, 0.43, 4.6], "O72": [7.94, 4.74, 1.31], "O73": [0.72, 7.22, 2.28], "O74": [6.04, 8.93, 8.05], "O75": [3.65, 8.19, 3.02], "O76": [0.9, 1.64, 3.52], "O77": [6.84, 4.92, 4.86], "O78": [8.54, 1.55, 3.9], "O79": [2.66, 2.94, 9.29], "O80": [6.27, 2.23, 5.59], "O81": [9.27, 2.2, 1.54], "O82": [0.21, 5.32, 8.19], "O83": [9.18, 7.19, 9.13], "O84": [7.08, 11.22, 1.61], "O85": [5.12, 3.91, 3.25], "O86": [10.29, 5.37, 1.04], "O87": [3.62, 1.88, 6.47], "O88": [7.38, 3.86, 7.48], "O89": [9.89, 10.69, 1.68], "O90": [5.02, 8.71, 0.38], "O91": [1.57, 3.71, 6.96], "O92": [3.66, 5.63, 4.08], "O93": [1.4, 7.78, 9.37], "O94": [8.26, 6.88, 3.54], "O95": [2.59, 3.49, 4.71], "O96": [9.1, 9.95, 7.92], "O97": [0.3, 10.55, 9.79], "O98": [7.71, 8.2, 5.74], "O99": [4.42, 7.06, 9.39], "O100": [9.05, 7.74, 1.29], "O101": [0.27, 3.23, 10.95], "O102": [1.8, 1.01, 0.75], "O103": [1.81, 4.34, 2.19], "O104": [6.94, 6.92, 10.24], "O105": [2.96, 5.63, 8.12], "O106": [7.37, 9.47, 10.03], "O107": [9.83, 1.94, 9.12], "O108": [1.49, 0.99, 7.46], "O109": [4.17, 10.64, 2.01], "O110": [4.07, 4.28, 0.65], "O111": [4.7, 4.6, 6.67], "C112": [8.55, 9.76, 3.69]}}, "gap_in_hse06_ev": 5.51, "gap_in_r2scan_ev": 4.44, "levels": [{"charges": "+2/+1", "above_valence_edge_in_hse06_ev": 2.48, "below_conduction_edge_in_hse06_ev": 3.03, "above_valence_edge_in_r2scan_ev": 1.5}, {"charges": "+1/0", "above_valence_edge_in_hse06_ev": 2.64, "below_conduction_edge_in_hse06_ev": 2.87, "above_valence_edge_in_r2scan_ev": 1.85}, {"charges": "0/−1", "above_valence_edge_in_hse06_ev": 3.03, "below_conduction_edge_in_hse06_ev": 2.48, "above_valence_edge_in_r2scan_ev": 2.09}, {"charges": "−1/−2", "above_valence_edge_in_hse06_ev": 3.01, "below_conduction_edge_in_hse06_ev": 2.49, "above_valence_edge_in_r2scan_ev": 2.26}, {"charges": "0/−2", "above_valence_edge_in_hse06_ev": 3.02, "below_conduction_edge_in_hse06_ev": 2.49, "above_valence_edge_in_r2scan_ev": 2.17}], "vertical_levels": [{"from_charge": "+1", "to_charge": "+2", "above_valence_edge_in_hse06_ev": 0.37, "below_conduction_edge_in_hse06_ev": 5.14}, {"from_charge": "+1", "to_charge": "0", "above_valence_edge_in_hse06_ev": 4.09, "below_conduction_edge_in_hse06_ev": 1.42}, {"from_charge": "0", "to_charge": "+1", "above_valence_edge_in_hse06_ev": 1.11, "below_conduction_edge_in_hse06_ev": 4.4}, {"from_charge": "−1", "to_charge": "0", "above_valence_edge_in_hse06_ev": 1.06, "below_conduction_edge_in_hse06_ev": 4.45}, {"from_charge": "−1", "to_charge": "−2", "above_valence_edge_in_hse06_ev": 4.29, "below_conduction_edge_in_hse06_ev": 1.22}, {"from_charge": "−2", "to_charge": "−1", "above_valence_edge_in_hse06_ev": 1.82, "below_conduction_edge_in_hse06_ev": 3.69}], "u_by_charge_in_hse06_ev": {"+1": 0.16, "0": 0.39, "−1": -0.02}, "states_in_hse06": [{"charge": "+2", "unpaired_electrons": 0, "carriers": "on or beside the defect", "lowest_of_the_charges_tried_at_fermi_levels": "below 2.48 eV", "formation_energy_in_r2scan_ev": 4.89, "correction_included_in_hse06_ev": 0.36, "bonds_of_the_added_C": "O at 1.44, O at 1.54, Al at 2.10, Hf at 2.62 Å", "new_bonds_between_anions": ["O52–C112 at 1.44 Å", "O68–C112 at 1.54 Å"], "other_minima": [{"uncorrected_energy_over_this_in_hse06_ev": 0.41, "unpaired_electrons": 0}], "unpaired_electrons_tried_in_either_method": [0, 2], "starts": {"HSE06": 2, "r²SCAN": 12}, "largest_force_ev_per_angstrom": 0.023, "relaxed_positions_of_atoms_that_moved_over_0.15_angstrom": {"Al2": [2.07, 8.3, 2.09], "Al5": [4.38, 7.35, 1.65], "Al11": [7.07, 7.97, 4.31], "Al13": [8.0, 1.53, 5.33], "Al18": [8.58, 11.75, 2.53], "Al19": [5.78, 8.11, 9.87], "Al24": [5.98, 8.17, 6.75], "Hf31": [7.09, 10.59, 8.68], "Hf33": [10.32, 3.07, 3.4], "O52": [7.84, 10.74, 5.21], "O55": [8.7, 1.72, 6.92], "O58": [10.57, 10.95, 5.98], "O62": [5.34, 0.41, 7.47], "O67": [4.73, 0.83, 10.12], "O68": [6.92, 9.45, 3.43], "O69": [10.64, 3.2, 5.38], "O74": [5.89, 8.94, 8.31], "O78": [8.7, 1.94, 3.77], "O81": [9.33, 2.26, 1.4], "O84": [7.09, 11.34, 1.52], "O85": [5.11, 3.83, 3.39], "O90": [4.99, 8.6, 0.52], "O96": [8.81, 10.1, 7.84], "O98": [7.58, 8.23, 5.97], "O99": [4.48, 6.87, 9.69], "O103": [1.59, 4.26, 2.27], "O106": [7.37, 9.37, 10.23], "O110": [3.97, 4.36, 1.08], "C112": [8.17, 10.22, 3.91]}}, {"charge": "+1", "unpaired_electrons": 1, "carriers": "on or beside the defect", "lowest_of_the_charges_tried_at_fermi_levels": "above 2.48 eV and below 2.64 eV", "formation_energy_in_r2scan_ev": 6.38, "correction_included_in_hse06_ev": 0.08, "bonds_of_the_added_C": "O at 1.41, Al at 2.10, Al at 2.37, Hf at 2.61 Å", "new_bonds_between_anions": ["O52–C112 at 1.41 Å"], "atoms_with_most_spin": [{"atom": "C112", "spin": 0.63}, {"atom": "O52", "spin": 0.13, "from_the_added_atom_angstrom": 1.4, "bonds": "C at 1.41, Al at 1.81, Hf at 2.17 Å"}], "unpaired_electrons_tried_in_either_method": [1, 3], "starts": {"HSE06": 1, "r²SCAN": 17}, "largest_force_ev_per_angstrom": 0.042, "relaxed_positions_of_atoms_that_moved_over_0.15_angstrom": {"Al11": [7.14, 8.2, 4.19], "Al13": [8.04, 1.59, 5.33], "Al18": [8.58, 11.75, 2.54], "Al19": [5.68, 8.08, 9.76], "Al22": [3.28, 4.12, 3.03], "Al24": [6.02, 8.1, 6.63], "Hf31": [7.09, 10.58, 8.64], "Hf33": [10.34, 3.12, 3.36], "O44": [2.59, 6.74, 1.04], "O52": [7.93, 10.78, 5.24], "O55": [8.74, 1.77, 6.93], "O57": [5.96, 2.72, 0.98], "O58": [10.61, 10.96, 6.01], "O62": [5.32, 0.42, 7.46], "O67": [4.71, 0.86, 10.09], "O69": [10.63, 3.22, 5.32], "O74": [5.93, 8.91, 8.22], "O78": [8.7, 1.97, 3.75], "O81": [9.3, 2.27, 1.39], "O84": [7.09, 11.37, 1.52], "O96": [8.84, 10.12, 7.85], "O98": [7.62, 8.29, 5.91], "O99": [4.37, 6.89, 9.56], "O103": [1.57, 4.24, 2.28], "O106": [7.39, 9.44, 10.2], "O110": [3.93, 4.37, 1.09], "C112": [8.3, 10.25, 3.99]}}, {"charge": "0", "unpaired_electrons": 0, "carriers": "on or beside the defect", "lowest_of_the_charges_tried_at_fermi_levels": "above 2.64 eV and below 3.02 eV", "formation_energy_in_r2scan_ev": 8.23, "bonds_of_the_added_C": "O at 1.53, Al at 2.08, Al at 2.09, Hf at 2.37, Hf at 2.47 Å", "new_bonds_between_anions": ["O52–C112 at 1.53 Å"], "other_minima": [{"uncorrected_energy_over_this_in_hse06_ev": 0.64, "unpaired_electrons": 2}], "unpaired_electrons_tried_in_either_method": [0, 2], "starts": {"HSE06": 2, "r²SCAN": 21}, "largest_force_ev_per_angstrom": 0.044, "relaxed_positions_of_atoms_that_moved_over_0.15_angstrom": {"Al10": [5.94, 10.52, 2.63], "Al11": [7.21, 8.31, 4.07], "Al13": [7.94, 1.47, 5.37], "Hf29": [10.12, 8.98, 2.71], "Hf31": [7.18, 10.61, 8.53], "Hf33": [10.19, 3.04, 3.45], "O52": [7.87, 10.69, 5.28], "O58": [10.64, 11.04, 5.99], "O62": [5.34, 0.44, 7.47], "O78": [8.6, 1.9, 3.8], "O96": [8.96, 9.97, 7.84], "C112": [8.28, 10.09, 3.93]}}, {"charge": "−1", "unpaired_electrons": 1, "carriers": "on or beside the defect", "formation_energy_in_r2scan_ev": 10.32, "correction_included_in_hse06_ev": 0.15, "bonds_of_the_added_C": "Al at 2.02, Al at 2.02, Hf at 2.26, Hf at 2.40 Å", "atoms_with_most_spin": [{"atom": "C112", "spin": 0.73}], "unpaired_electrons_tried_in_either_method": [1], "starts": {"HSE06": 1, "r²SCAN": 14}, "largest_force_ev_per_angstrom": 0.021, "relaxed_positions_of_atoms_that_moved_over_0.15_angstrom": {"Al10": [5.94, 10.51, 2.64], "C112": [8.41, 9.9, 3.73]}}, {"charge": "−2", "unpaired_electrons": 0, "lowest_of_the_charges_tried_at_fermi_levels": "above 3.02 eV", "formation_energy_in_r2scan_ev": 12.58, "correction_included_in_hse06_ev": 0.56, "bonds_of_the_added_C": "Al at 1.91, Al at 1.96, Hf at 2.14, Hf at 2.19 Å", "unpaired_electrons_tried_in_either_method": [0], "starts": {"HSE06": 1, "r²SCAN": 8}, "largest_force_ev_per_angstrom": 0.015, "relaxed_positions_of_atoms_that_moved_over_0.15_angstrom": {"Al11": [7.49, 8.42, 3.94], "Hf30": [9.44, 9.46, 5.73], "O46": [5.45, 7.12, 4.91], "O52": [7.08, 10.81, 6.16], "O58": [10.64, 11.09, 5.94], "O78": [8.48, 1.77, 3.9], "O89": [9.88, 10.7, 1.46], "O96": [9.03, 9.99, 7.79], "C112": [8.63, 9.94, 3.74]}}]}